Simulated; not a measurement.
{"series": "surface segregation, as the face changes (dopant: N; its sublattice: C sites; crystal: 4H-SiC; cover: H)", "what_changes": "the face", "about": "These values are gathered from the members' own records, and the series may have further members that aren't given here. A pair of members is compared in the methods that have both. The methods disagree on it if two put it in opposite orders, each by more than any stated margin, and it's otherwise too close to tell if one is within that margin. Signs are counted likewise. A percentage is null where the mean size is within the margin. Agreement between methods doesn't show that they're right.", "quantities": [{"quantity": "the segregation energy from a deep layer to the lowest site in the outermost layer of the atoms that it replaces, with any cover left in place, in eV", "methods_and_checks": ["Plane-wave PAW DFT on slabs in the DFT code, with no zero-point terms. The structures were relaxed with r²SCAN+rVV10, and any other method is a single point on those. This sort of step missed our check against measurements. Against 6 measured segregation enthalpies on Si(001) and Ge(001), r²SCAN+rVV10 was off by 0.29 eV on average (53% of their mean size), and too low in 4. On the same structures the error was 0.30 eV (53%) in HSE06-D3(BJ), 0.26 eV (47%) in rev-vdW-DF2, 0.28 eV (51%) in RPBE. Of 9 differences over 0.3 eV between those cases, r²SCAN+rVV10 had the right sign in 8, and was off by 0.39 eV (72%) on average. The references are all one laboratory's, from growth that may not have reached equilibrium, and no compound was checked. RPBE has no dispersion term, so can put a state that dispersion binds, as it does a large adsorbed molecule, far too high. The methods' agreement is therefore also counted without it. "], "members": [{"member": "(000-1)", "note": "Its own record lists a doubt. The program warned of one of its states in HSE06-D3(BJ), rev-vdW-DF2 and RPBE.", "r²SCAN+rVV10": 0.66, "HSE06-D3(BJ)": 0.64, "rev-vdW-DF2": 0.6, "RPBE": 0.62}, {"member": "(0001)", "r²SCAN+rVV10": -0.08, "HSE06-D3(BJ)": -0.07, "rev-vdW-DF2": -0.06, "RPBE": -0.07}, {"member": "(11-20)", "note": "Its own record lists a doubt. The program warned of one of its states in HSE06-D3(BJ).", "r²SCAN+rVV10": 0.27, "HSE06-D3(BJ)": 0.22, "rev-vdW-DF2": 0.28, "RPBE": 0.27}], "agreement": {"margin": 0.03, "all methods but RPBE": {"on_each_member's_sign": {"agree": 3, "disagree": 0}, "on_each_pair's_order": {"agree": 3, "disagree": 0}}, "all methods": {"on_each_member's_sign": {"agree": 3, "disagree": 0}, "on_each_pair's_order": {"agree": 3, "disagree": 0}}, "HSE06-D3(BJ) against r²SCAN+rVV10": {"on_each_member's_sign": {"agree": 3, "disagree": 0}, "on_each_pair's_order": {"agree": 3, "disagree": 0}, "mean_difference": -0.02, "mean_absolute_difference_as_percent_of_the_mean_size": 7.9, "mean_absolute_difference_in_changes_between_members_as_percent_of_their_mean_size": 8.1}, "rev-vdW-DF2 against r²SCAN+rVV10": {"on_each_member's_sign": {"agree": 3, "disagree": 0}, "on_each_pair's_order": {"agree": 3, "disagree": 0}, "mean_difference": -0.01, "mean_absolute_difference_as_percent_of_the_mean_size": 8.9, "mean_absolute_difference_in_changes_between_members_as_percent_of_their_mean_size": 10.8}, "RPBE against r²SCAN+rVV10": {"on_each_member's_sign": {"agree": 3, "disagree": 0}, "on_each_pair's_order": {"agree": 3, "disagree": 0}, "mean_difference": -0.01, "mean_absolute_difference_as_percent_of_the_mean_size": 5.0, "mean_absolute_difference_in_changes_between_members_as_percent_of_their_mean_size": 6.8}}}, {"quantity": "the segregation energy from a deep layer to the lowest site in the second outermost layer of the atoms that it replaces, with any cover left in place, in eV", "methods_and_checks": ["Plane-wave PAW DFT on slabs in the DFT code, with no zero-point terms. The structures were relaxed with r²SCAN+rVV10, and any other method is a single point on those. This sort of step missed our check against measurements. Against 6 measured segregation enthalpies on Si(001) and Ge(001), r²SCAN+rVV10 was off by 0.29 eV on average (53% of their mean size), and too low in 4. On the same structures the error was 0.30 eV (53%) in HSE06-D3(BJ), 0.26 eV (47%) in rev-vdW-DF2, 0.28 eV (51%) in RPBE. Of 9 differences over 0.3 eV between those cases, r²SCAN+rVV10 had the right sign in 8, and was off by 0.39 eV (72%) on average. The references are all one laboratory's, from growth that may not have reached equilibrium, and no compound was checked. RPBE has no dispersion term, so can put a state that dispersion binds, as it does a large adsorbed molecule, far too high. The methods' agreement is therefore also counted without it. "], "members": [{"member": "(000-1)", "note": "Its own record lists a doubt.", "r²SCAN+rVV10": 0.12, "HSE06-D3(BJ)": 0.1, "rev-vdW-DF2": 0.12, "RPBE": 0.12}, {"member": "(0001)", "r²SCAN+rVV10": 0.08, "HSE06-D3(BJ)": 0.07, "rev-vdW-DF2": 0.09, "RPBE": 0.07}, {"member": "(11-20)", "note": "Its own record lists a doubt. On a finer k-mesh, r²SCAN+rVV10 gives 0.09 eV. The program warned of one of its states in HSE06-D3(BJ).", "r²SCAN+rVV10": 0.02, "HSE06-D3(BJ)": 0.13, "rev-vdW-DF2": 0.2, "RPBE": 0.09}], "agreement": {"margin": 0.03, "all methods but RPBE": {"on_each_member's_sign": {"agree": 2, "disagree": 0, "too_close_to_tell": 1}, "on_each_pair's_order": {"agree": 0, "disagree": 2, "too_close_to_tell": 1}}, "all methods": {"on_each_member's_sign": {"agree": 2, "disagree": 0, "too_close_to_tell": 1}, "on_each_pair's_order": {"agree": 0, "disagree": 2, "too_close_to_tell": 1}}, "HSE06-D3(BJ) against r²SCAN+rVV10": {"on_each_member's_sign": {"agree": 2, "disagree": 0, "too_close_to_tell": 1}, "on_each_pair's_order": {"agree": 0, "disagree": 1, "too_close_to_tell": 2}, "mean_difference": 0.0267, "mean_absolute_difference_as_percent_of_the_mean_size": 63.6, "mean_absolute_difference_in_changes_between_members_as_percent_of_their_mean_size": 130.0}, "rev-vdW-DF2 against r²SCAN+rVV10": {"on_each_member's_sign": {"agree": 2, "disagree": 0, "too_close_to_tell": 1}, "on_each_pair's_order": {"agree": 0, "disagree": 2, "too_close_to_tell": 1}, "mean_difference": 0.0633, "mean_absolute_difference_as_percent_of_the_mean_size": 86.4, "mean_absolute_difference_in_changes_between_members_as_percent_of_their_mean_size": 180.0}, "RPBE against r²SCAN+rVV10": {"on_each_member's_sign": {"agree": 2, "disagree": 0, "too_close_to_tell": 1}, "on_each_pair's_order": {"agree": 1, "disagree": 0, "too_close_to_tell": 2}, "mean_difference": 0.02, "mean_absolute_difference_as_percent_of_the_mean_size": 36.4, "mean_absolute_difference_in_changes_between_members_as_percent_of_their_mean_size": 80.0}}}, {"quantity": "the segregation energy from a deep layer to a bare top site, whose covering atom goes to the gas as half a molecule, in eV", "methods_and_checks": ["Plane-wave PAW DFT on slabs in the DFT code, with no zero-point terms. The structures were relaxed with r²SCAN+rVV10, and any other method is a single point on those. This sort of step missed our check against measurements. Against 6 measured segregation enthalpies on Si(001) and Ge(001), r²SCAN+rVV10 was off by 0.29 eV on average (53% of their mean size), and too low in 4. On the same structures the error was 0.30 eV (53%) in HSE06-D3(BJ), 0.26 eV (47%) in rev-vdW-DF2, 0.28 eV (51%) in RPBE. Of 9 differences over 0.3 eV between those cases, r²SCAN+rVV10 had the right sign in 8, and was off by 0.39 eV (72%) on average. The references are all one laboratory's, from growth that may not have reached equilibrium, and no compound was checked. RPBE has no dispersion term, so can put a state that dispersion binds, as it does a large adsorbed molecule, far too high. The methods' agreement is therefore also counted without it. "], "members": [{"member": "(000-1)", "note": "Its own record lists a doubt.", "r²SCAN+rVV10": -1.54, "HSE06-D3(BJ)": -1.56, "rev-vdW-DF2": -1.39, "RPBE": -1.5}, {"member": "(11-20)", "note": "Its own record lists a doubt. On a finer k-mesh, r²SCAN+rVV10 gives -1.66 eV. The program warned of one of its states in HSE06-D3(BJ).", "r²SCAN+rVV10": -1.73, "HSE06-D3(BJ)": -1.72, "rev-vdW-DF2": -1.56, "RPBE": -1.67}], "agreement": {"margin": 0.03, "all methods but RPBE": {"on_each_member's_sign": {"agree": 2, "disagree": 0}, "on_each_pair's_order": {"agree": 1, "disagree": 0}}, "all methods": {"on_each_member's_sign": {"agree": 2, "disagree": 0}, "on_each_pair's_order": {"agree": 1, "disagree": 0}}, "HSE06-D3(BJ) against r²SCAN+rVV10": {"on_each_member's_sign": {"agree": 2, "disagree": 0}, "on_each_pair's_order": {"agree": 1, "disagree": 0}, "mean_difference": -0.005, "mean_absolute_difference_as_percent_of_the_mean_size": 0.9, "mean_absolute_difference_in_changes_between_members_as_percent_of_their_mean_size": 15.8}, "rev-vdW-DF2 against r²SCAN+rVV10": {"on_each_member's_sign": {"agree": 2, "disagree": 0}, "on_each_pair's_order": {"agree": 1, "disagree": 0}, "mean_difference": 0.16, "mean_absolute_difference_as_percent_of_the_mean_size": 9.8, "mean_absolute_difference_in_changes_between_members_as_percent_of_their_mean_size": 10.5}, "RPBE against r²SCAN+rVV10": {"on_each_member's_sign": {"agree": 2, "disagree": 0}, "on_each_pair's_order": {"agree": 1, "disagree": 0}, "mean_difference": 0.05, "mean_absolute_difference_as_percent_of_the_mean_size": 3.1, "mean_absolute_difference_in_changes_between_members_as_percent_of_their_mean_size": 10.5}}}]}